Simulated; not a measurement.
{"formula": "Pb2O3", "space_group": "P2_1/c", "property": "point defect", "of": {"defect": "F on O's site", "site": ["O", "4e", 0.3677, 0.1272, 0.7621]}, "method": {"name": "DD-RSH-CAM supercell at one k-point, with the atoms held where r²SCAN left them after a search in PBEsol, and corrected for its size", "program": "VASP 6.6.1, with our DFT code for the band gap and the permittivities, and pydefect 0.10.1 for the correction", "known_error": "Seventeen donors' levels were 0.19 eV from measured ones on average, but the six deeper than 0.1 eV were 0.4 off and the worst 1.7."}, "notes": ["VASP then ran DD-RSH-CAM on four of the defect's structures and on the perfect cell, with the atoms held. Those are the states that were stable in r²SCAN or might become so, and the hybrid hasn't tested any other charge. The valence-band top is the perfect cell's highest level, moved by r²SCAN's step from its k-point to the true top, and the gap of 2.4 eV is DD-RSH-CAM's by our DFT code. These values leave out spin–orbit coupling, which narrows the ground state's gap by 0.02 eV. DD-RSH-CAM's share of exact exchange falls from 100% at short range to 15% at long range, which is the inverse of the crystal's electronic permittivity, and is half way between at 0.4 Å.", "Only the nearest neighbours are listed, so longer bonds may be left out.", "In our tests on nine oxides of Zn, Cd or main-group metals, DD-RSH-CAM's gap was always wider than the measured one, by 0.7 eV on average. So this gap may be too wide, and levels may lie nearer one edge or both than is given.", "The remaining notes are on the crystal's structure and ground state.", "The gap in r²SCAN is typically 20 to 30% too narrow, by our tests."], "caution": "The crystal's structure or ground state is in some doubt; see the notes after the results.", "structure": {"cell": {"a": 7.601, "b": 5.673, "c": 7.879, "beta": 113.02}, "sites": [["Pb", "4e", 0.0871, 0.2457, 0.1165], ["Pb", "4e", 0.3876, 0.7423, 0.8499], ["O", "4e", 0.0629, 0.0697, 0.3584], ["O", "4e", 0.1907, 0.5899, 0.551], ["O", "4e", 0.3677, 0.1272, 0.7621]], "relaxed_in": "r²SCAN", "starting_structure": "a calculated one from the Materials Project"}, "values": {"host_band_gap_eV": 2.41, "stable_charges": [1, -1], "transition_levels": [{"charges": "+1/-1", "above_valence_band_eV": 1.86, "below_conduction_band_eV": 0.55}]}, "ground_state": {"method": "r²SCAN", "program": "our DFT code", "energy_above_hull_meV_per_atom": 9, "magnetic_order": "none"}, "notes_on_the_results": {"notes": ["Charges from +1 to −1 were calculated, in a supercell of 60 atoms whose images lie 9.5 Å apart. There, at one mean-value k-point, away from Γ, VASP relaxed eleven defect structures with PBEsol, and then, with r²SCAN, the best at each charge that the defect held. A relaxation stops, often at its first step in the second functional, once it is predicted to gain under 4 meV more in the first or 8 meV in the second, and that gain is counted. One that runs out of steps may have up to 50 meV left. The size correction (after Kumagai and Oba) uses a static permittivity of 21 to 34 by axis. Of three sites it is on the one that is lowest at a charge of +1, by 0.04 and 0.32 eV in PBEsol. Its other charges were started only there, and on another site its levels may differ.", "As the Fermi level rises through the gap, the defect's charge goes from +1 to −1. (+1/−1) lies 1.86 eV above the valence-band top and 0.55 eV below the conduction-band bottom. It takes more than one electron at once (negative U), and there the charge 0 lies 0.29 eV higher.", "Counting from the valence-band top, the study from r²SCAN's energies, in HSE06's gap of 2.0 eV, has (+1/−1) at 1.50 eV. That puts (+1/−1) 0.49 eV below HSE06's conduction-band bottom.", "At a charge of +1, it has 3 Pb at 2.25 to 2.71 Å, where O had 3 Pb at 2.11 to 2.44 Å. At a charge of −1, it has 4 Pb at 2.27 to 2.70 Å and 1 O at 2.67 Å, where O had 3 Pb at 2.11 to 2.44 Å, and lies 0.6 Å off the site.", "The remaining notes are on the crystal's structure and ground state.", "Learned potentials relaxed some other structures of this formula and put them higher, and DFT didn't calculate them, so one may still be lower."]}, "run_times": {"this_property": ["Our DFT code, r²SCAN DFPT permittivity and Born charges with their ground state (20 atoms, 60 k-points, further k-points of its own for the field's response): 32 s on 16 vCPUs (AMD EPYC).", "Our DFT code, RPA@r²SCAN dielectric matrix at one q-point with its ground state (20 atoms, 2 k-points, 1,304 empty bands, 150 eV screening cutoff): 25 s on 16 vCPUs (AMD EPYC).", "Our DFT code, DD-RSH-CAM single point (20 atoms, 75 k-points): 5.4 min on 16 vCPUs (AMD EPYC).", "Our DFT code, DD-RSH-CAM's screened stand-in single point with band energies (20 atoms, 75 k-points, bands at 2 k-points): 6.2 min on 16 vCPUs (AMD EPYC).", "Our DFT code, r²SCAN single point (20 atoms, 36 k-points): 13 s on 4 vCPUs (AMD EPYC).", "Our DFT code, HSE06 single point with band energies (20 atoms, 75 k-points, bands at 2 k-points): 4.9 min on 16 vCPUs (AMD EPYC).", "Our DFT code, r²SCAN single point with band energies (20 atoms, 75 k-points, bands at 4 k-points): 28 s on 4 vCPUs (AMD EPYC).", "Our DFT code, r²SCAN DFPT Γ-point phonons, permittivity and Born charges with their ground state (20 atoms, 60 k-points, further k-points of its own for the field's response): 88 s on 16 vCPUs (AMD EPYC).", "pydefect, finite-size charge corrections, 20 runs: 2 to 5 s each on 4 vCPUs (AMD EPYC), summing to 62 s.", "Its runs, timed or not, include those on the perfect crystal, and the semilocal search for the defect's structures."]}}